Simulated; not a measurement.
{"formula": "MgZn3Se4", "space_group": "P-43m", "property": "a dopant's or impurity's charge states, levels and formation energy", "of": {"defect": "V on Mg's site"}, "series": ["Guests on Mg's site in MgZn3Se4 (P-43m)", "V on Mg's site in different crystals"], "results": {"r²SCAN": {"method": {"name": "r²SCAN supercell at one k-point, searched from several starting structures in PBEsol, corrected for its size, and set against HSE06's band edges, with the energies of the states that are stable or nearly so from a larger supercell of 96 atoms", "program": "VASP 6.6.1 for the supercells and the alignment of the band edges, and our DFT code for the host's permittivities, gap in HSE06 and competing phases, with our own scripts for the search, the relaxations and the size correction", "known_error": "As it's run here, against 45 measured levels of 3d metals on a site (19 in Si or Ge), this method was 0.21 eV off on average, or 17% of the gap (101% at worst), and mostly too high, where guessing mid-gap is 24% off. Any that it didn't find in the gap (8) count as at its edge. That missed our pass mark, since it often mistook the change from one guest to another. As it's run here, 30 levels of 3d metals were 0.19 eV from measured ones on average, or 22% of their mean depth, and mostly too high. Any that it didn't find in the gap (1) count as at its edge. The tests of the method as it's run here weren't blind: the calculation, and our rules for which values count, were refined after results on those cases had been seen, though nothing was fitted to them. With earlier builds and no larger supercell, a blind test passed our mark on 28 levels of Ti to Cu, nearly all in tetrahedral semiconductors, whose depths were 0.18 eV from measured ones on average (21% of the mean depth), though both in gaps of over 3.5 eV were 0.8 eV too high. Formation energies were checked only for 8 interstitial 3d metals in Si, and were 0.43 eV (16%) from measured ones on average, and mostly too low.", "formation_energies": "They are VASP's, all lowered by 0.07 eV, which is our DFT code's difference from it on single points at a charge of +1, each with its own elements. That is because VASP's PAW files here are lighter."}, "values": {"host_band_gap_in_HSE06_eV": 2.64, "stable_charges": [1, 0], "transition_levels": [{"charges": "+1/0", "above_valence_band_eV": 1.69, "below_conduction_band_eV": 0.95}], "formation_energy_with_fermi_level_at_valence_band_top_eV": {"+3": -0.15, "+2": -0.51, "+1": -0.58, "0": 1.1, "-1": 4.38}, "formation_energy_with_fermi_level_in_mid_gap_eV": 0.74, "growth_for_these_energies": {"favours_the_defect": "most", "chemical_potentials_from_elements_at_0_K_eV": {"V": -0.44, "Mg": -1.24}, "in_equilibrium_with": ["the phases into which the crystal would decompose, in its place", "solid VSe from the Materials Project", "solid MgSe from the Materials Project"]}, "unpaired_electrons": {"+1": 2, "0": 3}, "further_charges_may_be_stable": true}, "bader_charges": {"method": "Bader's partition of r²SCAN's density in our DFT code, on VASP's structures and spins, in units of e. They are usually much smaller than formal charges.", "by_the_cell's_charge": {"+1": {"guest": 1.43, "atom_that_it_replaces": 1.64, "nearest_neighbours": [{"element": "Se", "count": 4, "mean_charge": -0.89, "in_the_perfect_crystal": -1.04}]}, "0": {"guest": 1.24, "atom_that_it_replaces": 1.64, "nearest_neighbours": [{"element": "Se", "count": 4, "mean_charge": -0.94, "in_the_perfect_crystal": -1.04}]}}}, "second_code": {"method": "Our DFT code repeated the stable states in r²SCAN as single points on VASP's structures and spins, with its own PAW files and its own energies of the elements. It then searched each for a lower electronic state, with the spin free and the atoms held. The structures, the band edges, any change in a larger supercell and any hydrogen-like estimate are taken from the first calculation, so those aren't checked.", "levels_above_valence_band": {"(+1/0)": {"VASP_eV": 1.69, "dft_eV": 1.69, "difference_as_percent_of_the_gap": 0.0}}, "formation_energy_from_the_elements_in_mid_gap": {"VASP_eV": 1.6, "dft_eV": 1.54, "difference_as_percent": -4.0}, "search_by_charge": {"+1": "It found no state more than 0.05 eV lower.", "0": "It found no state more than 0.05 eV lower."}}}, "HSE06": {"method": {"name": "HSE06 supercell at one k-point, with the atoms relaxed from where r²SCAN left them after a search in PBEsol, and corrected for its size, with r²SCAN's changes of energy in a larger supercell of 96 atoms", "program": "Our DFT code, after the semilocal runs in VASP 6.6.1, with our own scripts for the search, the relaxations and the size correction", "known_error": "As it's run here, against 45 measured levels of 3d metals on a site (19 in Si or Ge), this method was 0.18 eV off on average, or 16% of the gap (101% at worst), where guessing mid-gap is 24% off. Any that it didn't find in the gap (7) count as at its edge. That missed our pass mark, since it often mistook the change from one guest to another. As it's run here, 30 levels of 3d metals were 0.18 eV from measured ones on average, or 21% of their mean depth. Any that it didn't find in the gap (5) count as at its edge. The tests of the method as it's run here weren't blind: the calculation, and our rules for which values count, were refined after results on those cases had been seen, though nothing was fitted to them."}, "values": {"host_band_gap_eV": 2.64, "stable_charges": [1, 0], "transition_levels": [{"charges": "+1/0", "above_valence_band_eV": 1.48, "below_conduction_band_eV": 1.16}]}}, "DD-RSH-CAM": {"method": {"name": "DD-RSH-CAM supercell at one k-point, with the atoms relaxed from where r²SCAN left them after a search in PBEsol, and corrected for its size, with r²SCAN's changes of energy in a larger supercell of 96 atoms", "program": "Our DFT code, after the semilocal runs in VASP 6.6.1, with our own scripts for the search, the relaxations and the size correction", "known_error": "As it's run here, against 42 measured levels of 3d metals on a site (19 in Si or Ge), this method was 0.23 eV off on average, or 19% of the gap (89% at worst), where guessing mid-gap is 24% off. Any that it didn't find in the gap (7) count as at its edge. That missed our pass mark, since it often mistook the change from one guest to another. It gave no value for 3 more. As it's run here, 27 levels of 3d metals were 0.44 eV from measured ones on average, or 51% of their mean depth. We count that as a miss. Any that it didn't find in the gap (7) count as at its edge. It gave no value for 3 more, which may be the harder ones. The tests of the method as it's run here weren't blind: the calculation, and our rules for which values count, were refined after results on those cases had been seen, though nothing was fitted to them."}, "values": {"host_band_gap_eV": 3.37, "stable_charges": [1, 0], "transition_levels": [{"charges": "+1/0", "above_valence_band_eV": 1.56, "below_conduction_band_eV": 1.81}], "capture_of_a_carrier": {"charge_before": 1, "captures": "electron", "zero_phonon_line_eV": 1.81, "relaxation_energy_eV": 0.49, "mean_phonon_energy_meV": 25, "huang_rhys_factor": 19.8, "classical_barrier_to_nonradiative_capture_eV": 0.9, "emission_peak_if_radiative_eV": 1.32, "emission_width_at_300_K_eV": 0.39}}}}, "formation_energy_from_the_elements_in_mid_gap": {"about": "The guest comes from its element at 0 K, and any atom that it replaces returns to its own, so no compound limits their chemical potentials. The Fermi level is in the middle of HSE06's gap, and each method has its own lowest charge there. The elements have r²SCAN's structures and magnetic orders in each method, but for weak moments and moves worth under 0.05 eV, and any change that r²SCAN found in a larger supercell is added in each. Unless it's noted otherwise, the r²SCAN and rev-vdW-DF2 values are VASP's, shifted by our DFT code's difference from it on single points in r²SCAN. The HSE06 value comes from the same code and supercells as its levels, with no dispersion forces. The rev-vdW-DF2 value comes from single points in VASP on r²SCAN's structures and spins, at each charge within 0.5 eV of the lowest in r²SCAN. HSE06's and rev-vdW-DF2's formation energies haven't been checked against measurements. HSE06's value rests on elemental V, and a hybrid is poorly suited to a metal with partly filled d bands.", "r²SCAN": {"program": "VASP, shifted towards our DFT code", "charge": 1, "energy_eV": 1.54}, "HSE06": {"program": "our DFT code", "charge": 1, "energy_eV": 0.81, "by_charge_with_fermi_level_at_valence_band_top_eV": {"+1": -0.51, "0": 0.97}}, "rev-vdW-DF2": {"program": "VASP, shifted towards our DFT code", "charge": 1, "energy_eV": 2.04}, "agreement": {"on_the_sign": "they agree", "spread_eV": 1.23, "spread_as_percent_of_the_mean_size": 84}}, "explaining_quantities": {"about": "These are for the first supercell, and the charges that came out stable, except those whose energy is only an estimate. Each functional relaxes from the last one's structure, and stops once it's predicted to gain under 8 meV more (16 in r²SCAN, after its first step), so distances may be a few hundredths of an Å off its own minimum, or still the last one's. One k-point can split bonds that should be equal, by as much as 6% for a soft centre in a narrow gap, and so a splitting of that size doesn't show a real distortion. A guest's move off its site may be false too. Orbitals are Kohn–Sham ones at the supercell's one k-point, which misses the band edges, and count from that functional's own valence-band top with no correction for the cell's charge, so they aren't transition levels. The nearest atoms needn't all be bonded.", "host_band_edges_on_r²SCAN's_structure_with_the_mean_potentials_aligned": {"r²SCAN": {"valence_band_top_eV": 0.0, "conduction_band_bottom_eV": 2.12}, "HSE06": {"valence_band_top_eV": -0.35, "conduction_band_bottom_eV": 2.29}}, "host_static_permittivity_in_r²SCAN_principal_values": [8.8, 8.8, 8.8], "r²SCAN": {"moments_and_shares": "within VASP's atomic spheres", "nearest_atoms_of_the_replaced_atom_Å": {"Se": [2.54, 2.54, 2.54, 2.54]}, "by_charge": {"+1": {"nearest_atoms_Å": {"Se": [2.47, 2.47, 2.47, 2.48]}, "guest_off_its_site_Å": 0.0, "largest_move_of_a_host_atom_Å": 0.07, "the_cell's_moment_μB": 2, "moment_on_the_guest_μB": 1.94, "highest_filled_orbital": {"eV": -0.13, "percent_on_the_guest": 64}, "lowest_empty_orbital": {"eV": 1.59, "percent_on_the_guest": 78}}, "0": {"nearest_atoms_Å": {"Se": [2.54, 2.54, 2.56, 2.56]}, "guest_off_its_site_Å": 0.17, "largest_move_of_a_host_atom_Å": 0.13, "the_cell's_moment_μB": 3, "moment_on_the_guest_μB": 2.54, "highest_filled_orbital": {"eV": 1.41, "percent_on_the_guest": 79}, "lowest_empty_orbital": {"eV": 2.64, "percent_on_the_guest": 82}}}}, "HSE06": {"moments_and_shares": "Hirshfeld's and Voronoi's, in our DFT code", "nearest_atoms_of_the_replaced_atom_Å": {"Se": [2.54, 2.54, 2.54, 2.54]}, "by_charge": {"+1": {"nearest_atoms_Å": {"Se": [2.45, 2.45, 2.45, 2.45]}, "guest_off_its_site_Å": 0.01, "largest_move_of_a_host_atom_Å": 0.1, "the_cell's_moment_μB": 2, "moment_on_the_guest_μB": 1.97, "highest_filled_orbital": {"eV": -0.47, "percent_on_the_guest": 6}, "lowest_empty_orbital": {"eV": 2.4, "percent_on_the_guest": 65}}, "0": {"nearest_atoms_Å": {"Se": [2.52, 2.52, 2.53, 2.53]}, "guest_off_its_site_Å": 0.15, "largest_move_of_a_host_atom_Å": 0.1, "the_cell's_moment_μB": 3, "moment_on_the_guest_μB": 2.69, "highest_filled_orbital": {"eV": 0.99, "percent_on_the_guest": 60}, "lowest_empty_orbital": {"eV": 3.6, "percent_on_the_guest": 60}}}}, "DD-RSH-CAM": {"moments_and_shares": "Hirshfeld's and Voronoi's, in our DFT code", "nearest_atoms_of_the_replaced_atom_Å": {"Se": [2.53, 2.53, 2.53, 2.53]}, "by_charge": {"+1": {"nearest_atoms_Å": {"Se": [2.45, 2.45, 2.45, 2.45]}, "guest_off_its_site_Å": 0.01, "largest_move_of_a_host_atom_Å": 0.08, "the_cell's_moment_μB": 2, "moment_on_the_guest_μB": 1.98, "highest_filled_orbital": {"eV": -0.49, "percent_on_the_guest": 0}, "lowest_empty_orbital": {"eV": 3.29, "percent_on_the_guest": 64}}, "0": {"nearest_atoms_Å": {"Se": [2.55, 2.55, 2.57, 2.57]}, "guest_off_its_site_Å": 0.15, "largest_move_of_a_host_atom_Å": 0.14, "the_cell's_moment_μB": 3, "moment_on_the_guest_μB": 2.76, "highest_filled_orbital": {"eV": 0.39, "percent_on_the_guest": 42}, "lowest_empty_orbital": {"eV": 4.67, "percent_on_the_guest": 38}}}}}, "structure": {"host": {"relaxed_in": "r²SCAN", "relaxed_by": "our DFT code", "cell": {"a": 5.738}, "sites": [["Mg", "1a", 0, 0, 0], ["Zn", "3c", 0, 0.5, 0.5], ["Se", "4e", 0.2562, 0.2562, 0.2562]], "starting_structure": "an ordered model of a disordered alloy, made by putting other elements into a structure from the Materials Project or the Crystallography Open Database and relaxing it with the learned potential PET-OMat"}, "defect_in_r²SCAN": {"supercell_vectors_Å": [[-5.738, -5.738, 5.738], [-5.738, 5.738, 5.738], [-5.738, 0.0, -11.475]], "the_16_nearest_atoms_from_the_guest_by_charge_Å": {"+1": [["Se", 1.43, 1.43, 1.42], ["Se", -1.42, 1.43, -1.43], ["Se", -1.44, -1.42, 1.43], ["Se", 1.44, -1.42, -1.43], ["Zn", 0.05, -2.86, 2.87], ["Zn", -0.05, -2.86, -2.88], ["Zn", -2.87, -2.87, -0.06], ["Zn", 2.87, -2.87, 0.05], ["Zn", -2.88, 2.87, 0.03], ["Zn", -0.02, 2.87, 2.88], ["Zn", 2.89, 2.88, -0.04], ["Zn", -2.88, 0.05, 2.88], ["Zn", 0.03, 2.88, -2.89], ["Zn", -2.89, -0.04, -2.88], ["Zn", 2.9, -0.05, 2.87], ["Zn", 2.89, 0.05, -2.9]], "0": [["Se", 1.54, -1.31, -1.53], ["Se", -1.56, -1.27, 1.55], ["Se", 1.4, 1.58, 1.45], ["Se", -1.46, 1.58, -1.4], ["Zn", -0.03, -2.69, -2.87], ["Zn", -0.02, -2.67, 2.89], ["Zn", 2.88, -2.7, 0.02], ["Zn", -2.91, -2.67, 0.02], ["Zn", 2.84, 0.15, 2.87], ["Zn", -2.88, 0.15, -2.83], ["Zn", 2.82, 3.0, 0.02], ["Zn", -0.03, 3.0, -2.82], ["Zn", 2.91, 0.2, -2.91], ["Zn", -0.01, 3.01, 2.87], ["Zn", -2.87, 3.01, 0.02], ["Zn", -2.95, 0.2, 2.95]]}}}, "notes": {"on all the methods": ["Charges from +3 to −3 were calculated, in a supercell of 48 atoms whose images lie 9.9 Å apart. There, at one mean-value k-point, away from Γ, VASP relaxed 54 defect structures with PBEsol, and then, with r²SCAN, the best at each charge that the defect held. A relaxation stops, often at its first step in the second functional, once it is predicted to gain under 4 meV more in the first or 8 meV in the second (16 after its first step), and that gain is counted. One that runs out of steps may have up to 50 meV left. The size correction (after Kumagai and Oba) uses a static permittivity of 8.8. Of the structures in PBEsol, 16 began from random distortions, at charges of +3, +2, +1 and 0. Where PBEsol left other forms near the best there, the lowest few were relaxed in r²SCAN too. Last, one in PBEsol began from the best structure of a nearby charge. That stage found no clearly lower state that is counted.", "Only the nearest neighbours are listed, so longer bonds may be left out.", "Every value leaves out spin–orbit coupling, which in r²SCAN narrows the host's gap by 0.12 eV (6%).", "The host was relaxed with its symmetry kept. On a coarser k-mesh that both codes took, VASP's gap with the supercell's PAW files differs from our DFT code's in HSE06 by −0.017 eV (−0.7%), and in DD-RSH-CAM by −0.040 eV (−1.2%).", "DD-RSH-CAM's share of exact exchange comes from the electronic permittivity in r²SCAN, and wasn't made self-consistent. Fitted to the screening in the random-phase approximation on r²SCAN's bands, its inverse range is 1.21 Å⁻¹.", "The search can still miss a lower structure. In 91 settled defects of a random sample, twelve further random starting structures at each charge that they held lowered the least energy at some Fermi level by over 0.1 eV in 11, in r²SCAN's first supercell. The median of those falls was 0.4 eV (17% of the gap), and the largest 1.9 eV. Counting unstable charges too, 27 of 424 states fell by over 0.1 eV. This record's values include no such further random structures.", "To scale any error here, 0.1 eV is 3.8% of this crystal's gap in HSE06. The tests and other runs of ours that the methods' notes cite mostly used earlier builds of the programs."], "on r²SCAN": ["At a charge of −3, HSE06's search found another spin lower, by up to 1.65 eV. That may not have been run or counted in r²SCAN, so its energy there may be too high, and a level wrong or missing.", "Aligned by the mean electrostatic potential, HSE06's valence-band top lies 0.35 eV below r²SCAN's, and its conduction-band bottom 0.17 eV above r²SCAN's, whose gap is 2.12 eV with the supercell's settings. Unless it is said below, a deep level stays put while those edges move, so its depth changes by that edge's shift.", "With r²SCAN, VASP also relaxed the states that are stable or nearly so in a larger supercell, of 96 atoms whose images lie 14.1 Å apart, and corrected them likewise. That changed their energies by −0.06 eV at +2, −0.03 eV at +1 and 0.00 eV at 0. The results include those changes, while the structures and the relaxation that follows a capture are the first cell's. Any other charge takes the change of the nearest one that was repeated. Counting from the valence-band top, the first cell alone gave (+1/0) at 1.65 eV.", "At a charge of +1, with two unpaired electrons and 90% of the atoms' spin on one V, it has 4 Se at 2.47 Å, where Mg had 4 Se at 2.55 Å. At a charge of 0, with three unpaired electrons and 94% of the atoms' spin on one V, it has 4 Se at 2.54 to 2.56 Å, where Mg had 4 Se at 2.55 Å.", "These energies put the crystal 14 meV per atom above its competing phases of other formulas, which is within the functional's error, so it is taken as level with them, which narrows the chemical potentials' range or fixes them.", "Of that relaxation, 0.12 eV is the correction for the cell's size, mostly for the ions' polarisation beyond it. The motion and its forces are only those within the cell. By the forces that set off that motion, the phonons' mean energy is 22 meV, and so the Huang–Rhys factor is 20. That makes the band 0.23 eV wide at half its height in the cold, and 0.36 eV at 300 K. The two states' parabolas cross 0.89 eV up, which is the classical barrier to capture without light. Any error in HSE06's gap passes into these energies. Stiff modes rule the phonons' mean energy, so the Huang–Rhys factor is a lower bound. This isn't the light of a transition within V's own d or f shells, which wasn't calculated. In our tests of an earlier version of this method in GaN, emission peaks were 0.15 to 0.9 eV too low, or 4 to 26% of its gap.", "Where V has a partly filled d or f shell, its levels are less sure, since r²SCAN misplaces such a shell.", "With the Fermi level at the valence-band top, the formation energy is 8.43 eV at a charge of −2 and 12.92 eV at −3. By these runs those charges are never stable, and in a larger cell the defect may not keep them.", "With the Fermi level less than 0.58 eV above the valence-band top its energy is below zero, so it would form until it had pushed the Fermi level back.", "The size correction reaches 1.6 eV in the first supercell, so the energy at a charge of +3 is less sure. HSE06 often makes so wide a gap too narrow, by a few tenths of an eV or, in the widest, by over 2 eV, so levels may lie further from one edge or both than is given, and one just inside the true gap may be missed. The edges' error also passes into the formation energies of charged states, and of those with a shallow or localised carrier.", "The chemical potentials rest on energies at 0 K in r²SCAN, by our DFT code, of the elements, the host and any competing phases, each relaxed within its symmetry and searched for lower magnetic states in small cells. Those phases were picked from lists of known and predicted crystals by earlier calculations and learned potentials' estimates, so one may have been missed. Unmeasured cells that seem to be only the host with a little of the guest weren't counted.", "The formation energy depends only on the difference between the two chemical potentials, and other pairs may give the same."], "on HSE06": ["Our DFT code then relaxed the perfect cell and eight of the defect's structures in HSE06, on the same lattice. The perfect cell's atoms hardly moved. The valence-band top and the gap of 2.64 eV are HSE06's by our DFT code for the crystal's own cell, whose atoms were relaxed likewise, but on a k-mesh and with its symmetry kept. That hardly changed the gap.", "At each structure's end our DFT code searched for a lower electronic state, with the net spin free. The atoms were held in that search, so it can miss a state that is lower only once they have moved. At a charge of −3 the state that counts is that search's, with four unpaired electrons, and lies 1.65 eV below the state with no net spin from which the search began, which is part of its gain on relaxing.", "With r²SCAN, VASP also relaxed the states that are stable or nearly so in a larger supercell, of 96 atoms whose images lie 14.1 Å apart, and corrected them likewise. That changed their energies by −0.06 eV at +2, −0.03 eV at +1 and 0.00 eV at 0. HSE06 wasn't run in that cell, and its energies at those charges are given the same changes. Any other charge takes the change of the nearest one that was repeated.", "No negative state was found to be stable in the gap.", "At a charge of +1, with two unpaired electrons and 96% of the atoms' spin on one V, it has 4 Se at 2.45 Å, where Mg had 4 Se at 2.55 Å. At a charge of 0, with three unpaired electrons and 89% of the atoms' spin on one V, it has 4 Se at 2.52 Å, where Mg had 4 Se at 2.55 Å.", "The defect's own relaxation in HSE06 gained 0.04 eV at +3, 0.03 eV at +2, 0.01 eV at +1, 0.01 eV at 0, 0.01 eV at −1, 0.01 eV at −2 and 1.66 eV at −3.", "Of that relaxation, 0.12 eV is the correction for the cell's size, mostly for the ions' polarisation beyond it. The motion and its forces are only those within the cell. By the forces that set off that motion, the phonons' mean energy is 22 meV, and so the Huang–Rhys factor is 18. That makes the band 0.22 eV wide at half its height in the cold, and 0.35 eV at 300 K. The two states' parabolas cross 0.74 eV up, which is the classical barrier to capture without light. Any error in HSE06's gap passes into these energies. Stiff modes rule the phonons' mean energy, so the Huang–Rhys factor is a lower bound. This isn't the light of a transition within V's own d or f shells, which wasn't calculated. This hybrid's light, as it's calculated here, wasn't checked against measurement.", "Where V has a partly filled d or f shell, its levels are less sure, since its starting structures and spins come from semilocal functionals, and a hybrid too can misplace such a shell.", "HSE06 often makes so wide a gap too narrow, by a few tenths of an eV or, in the widest, by over 2 eV, so levels may lie further from one edge or both than is given, and one just inside the true gap may be missed."], "on DD-RSH-CAM": ["Our DFT code then relaxed the perfect cell and eight of the defect's structures in DD-RSH-CAM, on the same lattice. The perfect cell's atoms moved by up to 0.02 Å, which gained 0.03 eV, and the defect's structures were given the same moves beforehand. The valence-band top and the gap of 3.37 eV are DD-RSH-CAM's by our DFT code for the crystal's own cell, whose atoms were relaxed likewise, but on a k-mesh and with its symmetry kept. That widened the gap by 0.01 eV. DD-RSH-CAM's share of exact exchange falls from 100% at short range to 17% at long range, which is the inverse of the crystal's electronic permittivity, and is half way between at 0.4 Å.", "At each structure's end our DFT code searched for a lower electronic state, with the net spin free. The atoms were held in that search, so it can miss a state that is lower only once they have moved. At a charge of −3 the state that counts is that search's, with four unpaired electrons, and lies 2.02 eV below the state with no net spin from which the search began, which is part of its gain on relaxing.", "With r²SCAN, VASP also relaxed the states that are stable or nearly so in a larger supercell, of 96 atoms whose images lie 14.1 Å apart, and corrected them likewise. That changed their energies by −0.06 eV at +2, −0.03 eV at +1 and 0.00 eV at 0. DD-RSH-CAM wasn't run in that cell, and its energies at those charges are given the same changes. Any other charge takes the change of the nearest one that was repeated.", "As the Fermi level rises through the gap, the defect's charge goes from +1 to 0. (+1/0) lies 1.56 eV above the valence-band top and 1.81 eV below the conduction-band bottom. No negative state was found to be stable in the gap.", "That puts (+1/0) 0.95 eV below HSE06's conduction-band bottom.", "At a charge of +1, with two unpaired electrons and 97% of the atoms' spin on one V, it has 4 Se at 2.45 Å, where Mg had 4 Se at 2.53 Å. At a charge of 0, with three unpaired electrons and 92% of the atoms' spin on one V, it has 4 Se at 2.56 Å, where Mg had 4 Se at 2.53 Å.", "In DD-RSH-CAM some of the charge is in a band at a charge of −2, so that state is left out.", "The defect's own relaxation in DD-RSH-CAM gained 0.05 eV at +3, 0.02 eV at +2, 0.00 eV at +1, 0.01 eV at 0, 0.02 eV at −1 and 2.10 eV at −3.", "At a charge of +1 the defect can capture an electron from the conduction-band bottom, which frees 1.81 eV. The atoms then move, by 3.4 amu^½ Å in mass-weighted distance, and give 0.49 eV to phonons, so the emission peaks at 1.32 eV. Of that relaxation, 0.11 eV is the correction for the cell's size, mostly for the ions' polarisation beyond it. The motion and its forces are only those within the cell. By the forces that set off that motion, the phonons' mean energy is 25 meV, and so the Huang–Rhys factor is 20. That makes the band 0.26 eV wide at half its height in the cold, and 0.39 eV at 300 K. The two states' parabolas cross 0.90 eV up, which is the classical barrier to capture without light. Any error in DD-RSH-CAM's gap passes into these energies. Stiff modes rule the phonons' mean energy, so the Huang–Rhys factor is a lower bound. This isn't the light of a transition within V's own d or f shells, which wasn't calculated. This hybrid's light, as it's calculated here, wasn't checked against measurement.", "Where V has a partly filled d or f shell, its levels are less sure, since its starting structures and spins come from semilocal functionals, and a hybrid too can misplace such a shell."]}, "run_times": ["HSE06 single point, with a search for lower states, in our DFT code, 2 runs (48 atoms): 429 to 452 s each on 8 vCPUs (Intel Xeon).", "HSE06 relaxation, with a search for lower states, in our DFT code, 9 runs (48 atoms): 89 to 1,005 s each on 8 vCPUs (AMD EPYC, Intel Xeon).", "HSE06 band edges of the host in our DFT code, 2 runs (8 atoms): 18 to 49 s each on 16 vCPUs (Intel Xeon).", "HSE06 relaxation of the host's own cell in our DFT code (8 atoms): 14 s on 8 vCPUs (AMD EPYC).", "DD-RSH-CAM single point, with a search for lower states, in our DFT code, 2 runs (48 atoms): 459 to 3,800 s each on 8 vCPUs (Intel Xeon).", "DD-RSH-CAM relaxation, with a search for lower states, in our DFT code, 10 runs (48 atoms): 541 to 2,908 s each on 8 vCPUs (AMD EPYC, Intel Xeon).", "DD-RSH-CAM band edges of the host in our DFT code, 2 runs (8 atoms): 22 to 24 s each on 16 vCPUs (Intel Xeon).", "DD-RSH-CAM relaxation of the host's own cell in our DFT code (8 atoms): 32 s on 8 vCPUs (Intel Xeon).", "HSE06 single point of a reference in our DFT code, 2 runs (1 to 2 atoms): 14 to 19 s each on 8 vCPUs (AMD EPYC).", "r²SCAN single point, with a search for lower states, in our DFT code, 3 runs (48 atoms): 40 to 99 s each on 8 vCPUs (AMD EPYC).", "r²SCAN single point of a reference in our DFT code, 2 runs (1 to 2 atoms): 3 to 4 s each on 8 vCPUs (AMD EPYC)."]}